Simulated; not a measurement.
{"formula": "Ti4InAlC2", "space_group": "P-6m2", "property": "optical response and colour of a metal", "method": {"name": "r²SCAN", "program": "dft", "known_error": "In our tests on 21 metals, its reflectance near 633 nm missed the measured one by 4 percentage points in the median, but by 19 to 28 in copper, TiN and AuAl₂, and in an earlier test by 38 in VN."}, "notes": ["The spectrum is that of independent particles, without local fields or spin–orbit coupling. The free electrons' damping isn't calculated, but taken as 0.1 eV. The transitions between bands are smeared by 0.1 eV, and their lifetimes, which would smooth peaks and dips, are left out.", "A reflectance is a flat surface's at normal incidence, and the colour is that of its mirror reflection in daylight. They and ε are means over polarisations. The film is free-standing and has that mean ε, and the sunlight is AM1.5G. The sphere is far smaller than the wavelength, and a value for a range is a mean over photon energy.", "The lowest plasmon is taken as the first energy at which ε₁ rises through zero with an ε₂ under 2, or under 5 if that zero is sharp. The strongest peak of energy loss can lie far higher. Over 8 eV ε₁ often grazes zero, so the plasmon can be many eV wide, and another zero could have counted. Its energy hasn't been tested against measurement."], "structure": {"cell": {"a": 3.095, "c": 13.923}, "sites": [["Ti", "2g", 0, 0, 0.337], ["Ti", "2h", "1/3", "2/3", 0.175], ["In", "1a", 0, 0, 0], ["Al", "1d", "1/3", "2/3", 0.5], ["C", "2i", "2/3", "1/3", 0.2547]], "relaxed_in": "r²SCAN", "starting_structure": "a calculated one, made by putting other elements into a structure from the Materials Project or the Crystallography Open Database and relaxing it with the learned potential PET-OMat"}, "values": {"unscreened_plasma_energy_of_free_electrons_eV": 3.72, "least_unscreened_plasma_energy_over_polarisations_eV": 1.78, "polarisation_of_plasmon_and_onset": "across c", "lowest_plasmon_eV": 15.91, "interband_onset_eV": null, "reflectance_percent": {"450 nm": 47, "550 nm": 49, "633 nm": 49, "650 nm": 48}, "permittivity_at_633_nm": {"ε1": 8.0, "ε2": 20}, "interband_ε2": {"0.5 eV": 24, "0.75 eV": 30, "1 eV": 24, "1.25 eV": 21, "1.5 eV": 19, "2 eV": 20, "3 eV": 14, "5 eV": 11}, "colour_CIELAB": {"L*": 75, "a*": -1, "b*": 2, "C*": 3}, "sunlight_absorbed_by_an_opaque_piece_percent": 49, "daylight_through_a_10_nm_film_percent": 24, "width_of_hyperbolic_range_eV": 0.0, "absorption_of_a_small_sphere_in_water_um2_per_um3": {"400 to 700 nm": 13, "700 to 1350 nm": 5.7}, "mean_interband_ε2_from_800_to_2500_nm": 24}, "ground_state": {"method": "r²SCAN", "program": "dft", "energy_above_hull_meV_per_atom": 4, "magnetic_order": "none"}, "notes_on_the_results": {"notes": ["The free electrons' plasma energy is 3.72 eV (4.4 across c and 1.8 along c). The plasmon is given for light polarised across c, where the crystal conducts best. That polarisation's ε₁ first rises through zero at 1.17 eV, but with an ε₂ of 23 that is too damped to count as a plasmon. The lowest zero that is sharp, or has little loss, is the plasmon at 15.91 eV.", "Up to 8 eV, the mean ε₂ of the transitions between bands has local peaks of 30 at 0.8 eV, 16 at 4.4 eV and 12 at 6.4 eV. For light polarised across c, the ε₂ of the transitions between bands is already over 1 at 0.3 eV, the lowest energy that is looked at, so no onset is given. A clear window, in which it stays under 1 just above the plasmon, is looked for only where the plasmon lies under 5 eV.", "The absorption of a small sphere of it in water has no strong, clear peak between 0.5 and 5 eV, but rises to 51 μm² per μm³ by 5 eV. The sphere's plasmon needs ε₁ near −3.5 and a small ε₂.", "From 0.3 eV, the lowest energy that is looked at, to 1.16 eV, ε₁ is negative for one polarisation and positive for another, and that is the widest of several such stretches. But to count as hyperbolic it has to be larger in size than ε₂ in both, and no such range is 0.05 eV wide. Within that stretch it comes nearest at 0.53 eV, where ε is −28 + 36i across c and 18 + 30i along c."]}, "run_times": {"this_property": ["r²SCAN single point with independent-particle optics (8 atoms, 784 k-points, 56 empty bands, k·p interpolation between the k-points): 7.6 min on 4 vCPUs (AMD EPYC)."]}}